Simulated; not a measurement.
{"material": "amorphous Hf₇₆Mg₁₉La₅ oxide", "nominal_atomic_percent": {"Hf": 27.29, "La": 1.8, "Mg": 6.82, "O": 64.09}, "how_its_cells_were_made": "The learned potential PET-MAD-S 1.6 cooled 6 melts of about 102 atoms (starting temperature 4200 to 4400 K) at 93 to 97 K/ps, with its pressure corrected to DFT's, to 45% of their starting temperature, and then to 300 K in a few ps. VASP, in r²SCAN+rVV10 without spin, then relaxed each glass's atoms and volume at 0 K. Springs kept the hot anions from pairing. So fast a quench leaves more disorder than a real glass has, and the composition may really crystallise or unmix.", "cell": "Number 1 of 6. One cell's values scatter about the glass's.", "atoms_in_the_cell": {"Hf": 27, "La": 2, "Mg": 7, "O": 64}, "structure": {"method": "A learned potential's quench, last relaxed in r²SCAN+rVV10 by our DFT code.", "cubic_cell_side_angstrom": 10.769, "positions_angstrom": {"Hf": [[9.21, 9.71, 1.4], [1.19, 7.17, 4.18], [4.71, 1.98, 10.21], [10.01, 5.39, 6.17], [1.05, 2.43, 7.5], [2.25, 4.12, 9.9], [3.98, 7.57, 0.1], [9.0, 8.74, 7.57], [5.7, 6.93, 2.86], [6.08, 4.83, 0.18], [7.19, 9.64, 4.55], [4.55, 1.51, 6.52], [5.03, 10.6, 1.72], [10.47, 4.19, 1.57], [9.06, 7.02, 2.85], [0.46, 7.45, 10.66], [6.76, 10.47, 9.34], [1.63, 9.78, 2.44], [7.44, 4.39, 3.7], [9.54, 3.99, 9.42], [1.96, 2.11, 2.63], [1.0, 10.65, 5.87], [7.74, 7.36, 10.31], [2.71, 5.32, 2.05], [3.95, 9.29, 5.08], [6.69, 3.79, 7.6], [2.36, 7.12, 7.69]], "La": [[2.0, 10.48, 9.81], [3.81, 4.66, 5.65]], "Mg": [[4.86, 3.12, 2.87], [8.6, 1.37, 6.84], [7.79, 1.97, 1.55], [9.73, 1.49, 3.91], [7.38, 6.55, 5.96], [5.38, 7.31, 8.04], [6.7, 1.51, 4.6]], "O": [[1.89, 8.99, 4.64], [5.46, 5.0, 3.84], [3.56, 10.1, 3.1], [2.94, 2.21, 9.22], [0.59, 2.91, 9.49], [2.57, 2.62, 6.28], [6.86, 8.5, 8.7], [3.06, 10.72, 6.23], [7.63, 8.48, 6.11], [6.76, 2.13, 6.46], [9.45, 7.87, 9.34], [4.88, 2.36, 4.67], [1.71, 0.65, 1.29], [7.92, 5.32, 9.81], [8.38, 10.66, 8.21], [8.53, 2.94, 8.13], [2.41, 6.14, 0.08], [5.35, 0.85, 8.43], [1.33, 6.28, 6.01], [6.48, 0.99, 0.23], [5.65, 6.61, 9.97], [3.05, 6.59, 3.62], [3.02, 3.76, 3.31], [0.01, 4.23, 7.53], [0.78, 5.96, 2.38], [8.39, 0.34, 5.08], [1.07, 0.45, 7.85], [10.07, 6.54, 4.51], [3.84, 7.68, 6.4], [4.75, 3.39, 7.29], [1.17, 8.08, 8.91], [0.02, 8.54, 2.89], [7.67, 9.42, 0.18], [3.75, 8.06, 8.96], [5.53, 10.57, 5.55], [10.56, 1.64, 6.03], [6.17, 3.35, 9.55], [4.14, 1.74, 1.63], [7.42, 6.54, 4.0], [9.28, 0.71, 2.06], [4.11, 3.95, 0.04], [10.56, 9.2, 6.43], [2.3, 8.5, 0.93], [0.17, 2.93, 3.05], [9.18, 3.16, 0.46], [6.49, 3.65, 1.8], [8.2, 4.57, 5.65], [6.45, 0.27, 3.02], [5.51, 8.36, 4.21], [1.09, 0.59, 3.85], [9.41, 7.41, 0.92], [8.98, 4.99, 2.59], [8.15, 8.83, 2.96], [4.26, 10.55, 10.55], [2.69, 5.27, 8.25], [4.55, 5.96, 1.46], [6.03, 5.7, 7.04], [8.03, 2.55, 3.61], [1.7, 3.64, 1.13], [9.04, 6.63, 7.18], [0.13, 9.52, 0.35], [5.15, 8.51, 1.49], [7.1, 6.5, 1.43], [0.05, 5.33, 10.47]]}}, "density": {"method": "The volume that VASP's r²SCAN+rVV10 gave after the learned potential's quench.", "known_error": "It was 4% from the measured density (root mean square) in 45 oxide glasses and dense films.", "g_per_cm3": 8.37}, "thermal_conductivity": {"method": "Calculated by the harmonic theory of Allen and Feldman, in r²SCAN+rVV10 without spin, by our plane-wave PAW DFT code. That relaxed the cell's atoms again at its volume, to 0.003 eV/Å, and found its force constants by perturbation theory, at 500 eV and Γ. They were interpolated to 4×4×4 wavevectors, with the long-ranged forces of the Born charges. A mode's diffusivity sums its couplings to the others by the heat flux, and we gave that sum's delta function a Gaussian's standard deviation of 1.1 meV, which is four spacings of the lower half of the modes. The modes have Bose–Einstein statistics, and the structure is frozen at every temperature. Anharmonicity, the long free paths of sound waves, any electrons' heat and a film's interfaces are left out.", "known_error": "It usually reads low, and it failed its check on films. For about 55 bulk oxide glasses at room temperature, it gave a median 0.8 of the measured value, and 0.65 to 1.1 for eight in ten. About a quarter of those were measured as diffusivities, which we multiplied by our own heat capacities. For 19 oxide and nitride films the median was 0.8 too, but that range was 0.5 to 1.6, and it predicted the changes between one laboratory's films no better than assuming none. In–Zn and In–Ga–Zn oxides read 0.45 to 0.75, and no oxide of Hf or Zr could be checked. Other temperatures are nearly unchecked, and the cold values can be much lower still, as Si₃N₄'s was at 100 K.", "at_300_k_w_per_m_k": 0.794, "along_x_y_and_z_at_300_k_w_per_m_k": [0.804, 0.804, 0.776], "by_temperature_w_per_m_k": {"100 K": 0.385, "150 K": 0.537, "200 K": 0.652, "250 K": 0.735, "300 K": 0.794, "400 K": 0.868, "500 K": 0.909, "600 K": 0.934}}, "dielectric_response": {"method": "Perturbation theory in r²SCAN+rVV10 by our DFT code, on a shifted 2×2×2 mesh, with the ions' part from the harmonic modes at Γ. One soft mode can dominate that part in a cell.", "known_error": "These weren't themselves checked against measurements. In 356 oxide cells both constants were a median 2% above those of a method in VASP, whose static constant erred by about 25% against measured oxides. That one was 1.6 to 1.8 times too high for five of nine films with much La or Zr, and only 0.4 to 0.6 of the four highest measured constants, those of Nb₂O₅, SrTa₂O₆, LaLuO₃ and a bismuth borate.", "electronic_dielectric_constant": 4.12, "static_dielectric_constant": 18.0, "mean_born_charges_e": {"Hf": 4.82, "La": 4.24, "Mg": 2.2, "O": -2.41}}, "run_times": ["r²SCAN+rVV10 relaxation, perturbation theory with a field and Allen–Feldman sums in our DFT code (100 atoms): 721 s on 16 vCPUs (AMD EPYC)."]}